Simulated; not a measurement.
{"series": "Loss of NEt2 from Si(NEt2)ₙH₄₋ₙ as a radical, in the gas", "what_changes": "the number of NEt2 ligands, n", "about": "These values are gathered from the members' own records, and the series may have further members that aren't given here. A pair of members is compared in the methods that have both. The methods disagree on it if two put it in opposite orders, each by more than any stated margin, and it's otherwise too close to tell if one is within that margin. Signs are counted likewise. A percentage is null where the mean size is within the margin. Agreement between methods doesn't show that they're right.", "quantities": [{"quantity": "the reaction's enthalpy at 298 K, in kJ/mol", "methods_and_checks": ["Single points, in Gaussian bases, on PBE0-D3(BJ) structures, with shared vibrational and spin–orbit terms. CCSD(T) is in a triple-zeta basis, with MP2's correction to quadruple zeta. A member may never have been made. The check that follows covers only the members that are marked as within it. On 36 measured main-group bond enthalpies (nearly all to H, halogens or alkyls, and none of them to Ga or In), ωB97M-V is off by a mean of 10 kJ/mol (3.1%), and passes the marks that were set beforehand."], "members": [{"member": "SiH3(NEt2)", "ωB97M-V": 370.6, "PBE0-D3(BJ)": 347.7, "r²SCAN-D4": 331.2, "ωB97M(2)": 373.8, "CCSD(T)": 369.5}, {"member": "SiH2(NEt2)2", "ωB97M-V": 388.8, "PBE0-D3(BJ)": 362.6, "r²SCAN-D4": 346.1, "ωB97M(2)": 391.4, "CCSD(T)": 388.7}, {"member": "Si(NEt2)4", "ωB97M-V": 423.4, "PBE0-D3(BJ)": 383.6, "r²SCAN-D4": 367.7, "ωB97M(2)": 418.2}], "agreement": {"margin": 4.0, "all methods": {"on_each_member's_sign": {"agree": 3, "disagree": 0}, "on_each_pair's_order": {"agree": 3, "disagree": 0}}, "PBE0-D3(BJ) against ωB97M-V": {"on_each_member's_sign": {"agree": 3, "disagree": 0}, "on_each_pair's_order": {"agree": 3, "disagree": 0}, "mean_difference": -29.6, "mean_absolute_difference_as_percent_of_the_mean_size": 7.5, "mean_absolute_difference_in_changes_between_members_as_percent_of_their_mean_size": 32.0}, "r²SCAN-D4 against ωB97M-V": {"on_each_member's_sign": {"agree": 3, "disagree": 0}, "on_each_pair's_order": {"agree": 3, "disagree": 0}, "mean_difference": -45.9, "mean_absolute_difference_as_percent_of_the_mean_size": 11.7, "mean_absolute_difference_in_changes_between_members_as_percent_of_their_mean_size": 30.9}, "ωB97M(2) against ωB97M-V": {"on_each_member's_sign": {"agree": 3, "disagree": 0}, "on_each_pair's_order": {"agree": 3, "disagree": 0}, "mean_difference": 0.2, "mean_absolute_difference_as_percent_of_the_mean_size": 0.9, "mean_absolute_difference_in_changes_between_members_as_percent_of_their_mean_size": 15.9}, "CCSD(T) against ωB97M-V": {"on_each_member's_sign": {"agree": 2, "disagree": 0}, "on_each_pair's_order": {"agree": 1, "disagree": 0}, "mean_difference": -0.6, "mean_absolute_difference_as_percent_of_the_mean_size": 0.2, "mean_absolute_difference_in_changes_between_members_as_percent_of_their_mean_size": 5.5}}}, {"quantity": "the length of the bond that breaks, in Å", "methods_and_checks": ["Relaxed in PBE0-D3(BJ), in the DFT code. On 33 measured gas-phase bond lengths, PBE0-D3(BJ) is off by a mean of 0.009 Å (0.5%), and passes the marks that were set beforehand."], "members": [{"member": "SiH3(NEt2)", "PBE0-D3(BJ)": 1.716}, {"member": "SiH2(NEt2)2", "PBE0-D3(BJ)": 1.714}, {"member": "Si(NEt2)4", "PBE0-D3(BJ)": 1.724}]}]}